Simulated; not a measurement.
{"formula": "GaRuO4", "space_group": "P2_1/c", "property": "surface energy and band edges", "of": {"face": "(1 0 -1)", "termination": "2 O, with GaRu at 0.88 Å beneath it as cut"}, "method": {"name": "r²SCAN on a slab", "program": "dft", "known_error": "Magnets with a gap are untested, and on ten faces of other crystals ionisation energies were on average 0.8 eV too low in r²SCAN and 0.4 eV off in HSE06, and up to 1.7 and 1.1 too low."}, "notes": ["The slab was started in the crystal's magnetic order, and no other was tried at the face.", "The band edges are the crystal's own, and leave out the face's states in the gap.", "The moments are sizes, for each element's outermost atoms, however deep those lie. Each is within a sphere whose radius is about 0.4 of its atom's shortest bond, so a change in that bond at the face changes the value by that alone.", "The cut breaks 7.4 Ga–O (1.97 Å) and 7.4 Ru–O (1.95 Å) bonds per nm², for the two new faces together.", "The slab's atoms weren't shaken in DFT, so any distortion that orders the orbitals at the face may have been missed. In our tests with a U on six faces whose ions have a choice of orbitals, shaking lowered two surface energies, by 12 and 23%.", "The slab is bare and stoichiometric. A learned potential (PET-OMat) chose its cut and starting positions, from which r²SCAN relaxed it, with its middle held. A reconstruction may have been missed.", "The remaining notes are on the crystal's structure and ground state.", "r²SCAN can choose the wrong magnetic order, or give one to a crystal that really has none."], "caution": "The crystal's structure or ground state is in some doubt; see the notes after the results.", "values": {"surface_energy_J_per_m2": 1.24, "ionisation_energy_eV": 7.33, "electron_affinity_eV": 6.86, "gap_at_face_eV": 0.3, "filled_surface_states_above_valence_top_eV": 0.17, "tensile_surface_stress_averaged_over_directions_N_per_m": 1.0, "outer_atoms_move_out_from_slab_middle_A": {"O": 0.08}, "moment_within_spheres_of_topmost_atoms_μB": {"Ru": 1.23}, "their_moment_within_spheres_in_the_crystal_μB": {"Ru": 1.4}}, "structure": {"cell": {"a": 5.458, "b": 4.537, "c": 5.451, "beta": 113.34}, "sites": [["Ga", "2a", 0, 0, 0], ["Ru", "2d", 0.5, 0, 0.5], ["O", "4e", 0.1587, 0.1931, 0.3536], ["O", "4e", 0.3501, 0.7016, 0.6594]], "relaxed_in": "r²SCAN", "starting_structure": "a calculated one from the Alexandria database", "slab": {"atoms": 120, "thickness_A": 22.8, "surface_cell": {"a": 4.54, "b": 11.99, "gamma": 90.0}}}, "ground_state": {"method": "r²SCAN", "program": "dft", "energy_above_hull_meV_per_atom": 5, "magnetic_order": "antiferromagnetic"}, "notes_on_the_results": {"notes": ["A calculation of the band edges in HSE06 failed, since the slab's spins changed in one of its runs.", "The remaining notes are on the crystal's structure and ground state.", "Without a U, the gap in r²SCAN of a compound with moments on an open d shell can be several times too narrow.", "The ground state leaves out spin–orbit coupling, which is strong on Ru, and can change or remove the moments, and with them the order and any gap."]}, "run_times": {"this_property": ["The learned potential PET-OMat, first guess at the structure, which DFT may not use (24 atoms): 11 s on 4 vCPUs (AMD EPYC).", "The learned potential PET-OMat, screening and relaxations of candidate slabs, 4 runs: from 93 s (at most 96 atoms, 1 face) to 6.0 min (at most 96 atoms, 10 faces) on 16 vCPUs, summing to 13 min.", "r²SCAN relaxation in a fixed cell, 6 runs (spin-polarised, cell with vacuum): from 2.3 min (72 atoms, 15 k-points, 7 steps) to 5.6 min (144 atoms, 8 k-points, 6 steps) on 16 vCPUs (AMD EPYC), summing to 23 min.", "r²SCAN relaxation in a fixed cell (144 atoms, 24 k-points, spin-polarised, cell with vacuum, 9 steps): 10 min on 32 vCPUs (AMD EPYC).", "r²SCAN single point, 13 runs (spin-polarised): from 17 s (24 atoms, 147 k-points) to 11 min (144 atoms, 40 k-points, cell with vacuum) on 16 vCPUs (AMD EPYC), summing to 34 min.", "r²SCAN single point with band energies, 4 runs (spin-polarised): from 14 s (24 atoms, 105 k-points, bands at 1 k-point) to 15 min (144 atoms, 40 k-points, bands at 17 k-points, cell with vacuum) on 16 vCPUs (AMD EPYC), summing to 27 min.", "r²SCAN single point with band energies (24 atoms, 32 k-points, bands at 1 k-point, spin-polarised): 19 s on 4 vCPUs (AMD EPYC).", "HSE06 single point with band energies (24 atoms, 32 k-points, bands at 6 k-points, spin-polarised): 1.7 min on 16 vCPUs (AMD EPYC).", "HSE06 single point, with its SCF unconverged, 2 runs (spin-polarised, cell with vacuum): 10 min (72 atoms, 8 k-points) and 18 min (96 atoms, 6 k-points) on 32 vCPUs (AMD EPYC).", "HSE06 single point, with its SCF unconverged (72 atoms, 8 k-points, spin-polarised, cell with vacuum): 19 min on 16 vCPUs (AMD EPYC).", "HSE06 single point, unfinished (96 atoms, 6 k-points, spin-polarised, cell with vacuum): 13 h on 32 vCPUs (AMD EPYC).", "HSE06 single point, unfinished (72 atoms, 8 k-points, spin-polarised, cell with vacuum): 20 h on 16 vCPUs (AMD EPYC).", "HSE06 single point (72 atoms, 8 k-points, spin-polarised, cell with vacuum): 2.4 h on 32 vCPUs (AMD EPYC).", "Together these used 848 vCPU-hours.", "These runs were for 3 cuts of its faces together."]}}